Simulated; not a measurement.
{"material": "amorphous Nb₂O₅", "defect": "Cl in place of O", "method": "These results are calculated by density functional theory, in the hybrid HSE06 unless a key names another functional. The film is modelled by 6 periodic cells, with no surface, which were chosen from 8 for a low energy and a wide gap. First the learned potential PET-MAD-S 1.6 quenched them from the melt at about 60 K/ps, with springs to keep hot anions from pairing. r²SCAN then aged each by keeping whichever of over 100 local disturbances lowered it, and r²SCAN+rVV10 relaxed it to zero stress. Plain r²SCAN then relaxed its atoms once more. Each site is a random O atom of a cell. The film only relaxes about the defect, and isn't melted or annealed with it, so an impurity that was there during growth may be bonded otherwise. Our plane-wave PAW DFT code relaxed each charge at fixed volume and spin, first in r²SCAN (500 eV) from distorted starts and from the neighbouring charges' structures, and then in HSE06 (450 eV) from the best of those, at Γ. Spin–orbit coupling and zero-point motion are left out. Charged cells have Kumagai and Oba's correction, and vertical levels that of Gake et al., both in our own code, with the film's dielectric constants from perturbation theory in r²SCAN, at Γ in one to three of its cells.", "known_error": "In our tests, mostly on vacancies, H and main-group guests in oxides and nitrides, a site's thermodynamic level in HSE06 moved by 0.05 eV in VASP at the same structures (root mean square), by 0.2 in a cell four times as large, and by 0.2 with 60% more starts, which moved a mean of six sites by 0.1. Most hardly moved, and a few by 1 eV or more. Those starts moved HSE06's vertical levels by 0.4 eV, and formation energies in both HSE06 and r²SCAN by 0.2, apart from two sites in Si₃N₄. Where we compared them, HSE06's gaps of such cells lay from about 1.5 eV under measured ones (SiO₂ and AlN) to about 1 over (Nb₂O₅), so whether a level near an edge is in a real film's gap isn't settled.", "check_against_measurements": "In HSE06, eleven vertical levels in amorphous oxides were 0.9 eV from measured absorption, photoemission and detrapping energies (root mean square), which misses our bar of 0.6, though an absorption also has the attraction that these leave out. The error in a change was 1.2 eV, against 2.1 for predicting none. HSE06's thermodynamic levels in two silicate glasses failed against redox potentials in melts: under 80% of pairs were in order, and changes were worse than predicting none. A melt compensates each charge and these cells don't, and the errors follow the defect's charge, by about 1 eV for each unit.", "warnings": ["Some of these results are doubtful; see the notes after them."], "definitions": "A level is the Fermi level at which two relaxed charges are equal in energy, whatever barrier lies between them. A vertical level keeps the atoms of its first charge, and has no attraction between electron and hole. Each method's edges are its own highest filled and lowest empty levels of the same cell with nothing added. They can be tail states, and they and the film's own traps can lie on the miscoordinated atoms that a fast quench leaves. U is the level at which a charge gains an electron less that at which it loses one. It is given only at sites where every carrier is on or beside the defect, so its mean needn't be the difference of the mean levels. A carrier counts as spread if under about half of it lies in a sphere of 15 atoms' volume. So small a cell can't hold a shallow, hydrogen-like state. A state with no unpaired electron is spin-restricted. Each method has its own state of each charge, which is the lowest that it found, except that one with a spread carrier has to be 0.7 eV lower to count, and one with a carrier trapped elsewhere 0.5 eV. Charges that weren't tried can be lower, as the film itself can trap further carriers. A bond is any contact within 0.45 Å of the covalent radii's sum that no third atom bridges at over 80°. Formation energies have the Fermi level at the method's own valence edge, and exchange atoms with Cl₂ molecules and O₂ molecules. They leave out what the glass itself gained, where undoing the defect shows a gain. An atom's spin or share is that in its Voronoi cell.", "charges_tried": ["+1", "0", "−1"], "site": "1 of 6", "place_angstrom": [5.5, 3.93, 6.63], "bonds_of_the_O_that_was_there_in_r2scan": "Nb at 1.85, Nb at 2.08 Å", "the_host_cells_atoms_by_number_of_bonds_in_r2scan": {"Nb": {"5": 5, "6": 20, "7": 5}, "O": {"2": 46, "3": 28, "4": 1}}, "structure_before_relaxing_made_from_the_r2scan_host": {"lattice_angstrom": [[11.512, -0.015, 0.574], [-0.01, 10.748, 0.64], [0.573, 0.649, 11.351]], "positions_angstrom": {"Nb1": [6.66, 9.51, 2.52], "Nb2": [5.42, 9.87, 7.7], "Nb3": [1.35, 2.4, 8.86], "Nb4": [9.35, 10.82, 0.12], "Nb5": [4.85, 7.41, 5.69], "Nb6": [8.28, 1.23, 5.79], "Nb7": [1.37, 9.52, 9.82], "Nb8": [2.93, 7.28, 12.13], "Nb9": [1.31, 6.14, 6.34], "Nb10": [6.07, 6.37, 10.17], "Nb11": [9.18, 4.32, 4.48], "Nb12": [0.21, 3.39, 5.44], "Nb13": [8.45, 7.42, 4.72], "Nb14": [11.64, 7.8, 3.93], "Nb15": [4.45, 2.54, 7.27], "Nb16": [4.84, 9.69, 11.32], "Nb17": [7.38, 2.85, 9.11], "Nb18": [4.88, 6.33, 2.7], "Nb19": [8.22, 8.67, 9.58], "Nb20": [0.41, 5.66, 10.1], "Nb21": [8.89, 1.68, 2.22], "Nb22": [4.58, 11.41, 5.07], "Nb23": [0.83, 11.32, 3.8], "Nb24": [3.16, 1.67, 0.41], "Nb25": [9.33, 5.88, 8.01], "Nb26": [3.36, 6.82, 8.75], "Nb27": [10.09, 7.29, 0.98], "Nb28": [10.92, 9.35, 7.28], "Nb29": [5.66, 3.29, 1.01], "Nb30": [5.6, 3.68, 4.57], "O31": [0.55, 2.57, 7.08], "O32": [9.12, 7.92, 11.44], "O33": [4.17, 7.73, 4.01], "O34": [11.04, 6.0, 12.29], "O35": [8.21, 5.82, 3.73], "O36": [5.47, 10.42, 3.51], "O37": [7.19, 9.56, 8.24], "O38": [9.99, 12.15, 1.37], "O39": [10.49, 0.82, -1.7], "O40": [3.96, 7.71, 1.37], "O41": [9.75, 2.8, 5.75], "O42": [4.13, 2.53, 5.24], "O43": [11.93, 7.79, 10.79], "O44": [4.77, 5.55, 8.98], "O45": [2.79, 2.76, 10.28], "O46": [1.93, 0.61, 9.08], "O47": [2.37, 6.08, 10.71], "O48": [7.7, 6.59, 9.14], "O49": [9.35, 10.58, 6.9], "O50": [2.84, 3.19, 7.82], "O51": [5.41, 2.15, 3.33], "O52": [1.75, 4.51, 5.46], "O53": [2.94, 11.13, 4.53], "O54": [3.98, 11.17, 11.95], "O55": [4.82, 10.13, 9.47], "O56": [0.87, 9.41, 3.04], "O57": [3.27, 6.6, 6.67], "O58": [9.48, 3.37, 2.92], "O59": [10.19, 8.12, 5.31], "O60": [9.85, 7.58, 2.89], "O61": [4.17, 11.39, 7.31], "O62": [8.54, 4.27, 8.42], "O63": [0.89, 2.18, 4.26], "O64": [4.3, 7.54, 10.4], "O65": [8.35, 1.92, 10.3], "O66": [7.4, 3.32, 4.95], "O67": [10.93, 4.8, 4.67], "O68": [11.14, 9.9, 11.85], "O69": [8.16, 10.55, 1.92], "O70": [0.44, 10.28, 5.51], "O71": [10.45, 5.92, 9.6], "O72": [6.74, 7.34, 5.71], "O73": [7.89, 1.93, 7.56], "O74": [4.99, 5.6, 4.65], "O75": [9.43, 8.01, 8.16], "O76": [6.58, 8.27, 10.51], "O77": [-0.81, 0.88, 2.57], "O78": [0.7, 6.99, 1.65], "O79": [1.66, 5.92, 8.36], "O80": [6.46, 0.56, 5.78], "O81": [6.72, 4.38, 10.44], "O82": [8.93, 10.21, 10.26], "O83": [5.55, 2.26, 8.82], "O84": [5.95, 6.1, 12.02], "O85": [4.77, 9.42, 5.85], "O86": [6.32, 7.53, 2.49], "O87": [0.52, 3.81, 9.87], "O88": [3.72, 3.36, 1.14], "O89": [3.06, 5.69, 2.24], "O90": [11.55, 9.89, 8.91], "O91": [4.96, 7.95, 7.81], "O92": [5.75, 4.5, 2.75], "O93": [1.84, 1.26, 1.68], "O94": [11.93, 7.75, 7.34], "O95": [2.58, 9.11, 11.28], "O96": [8.25, 1.01, 3.88], "O97": [8.87, 5.9, 6.17], "O98": [5.19, 1.59, 0.39], "O99": [2.48, 8.59, 8.67], "O100": [11.13, 5.18, 7.26], "O101": [6.44, 10.24, 12.13], "O102": [7.82, 9.0, 4.05], "O103": [1.27, 6.96, 4.52], "O104": [7.43, 2.61, 1.48], "Cl105": [5.5, 3.93, 6.63]}}, "gap_in_hse06_ev": 4.23, "gap_in_r2scan_ev": 3.12, "levels": [{"charges": "+1/0", "above_valence_edge_in_hse06_ev": 4.12, "below_conduction_edge_in_hse06_ev": 0.11, "above_valence_edge_in_r2scan_ev": 3.04, "notes_on_hse06": ["Here the spin changes on the atoms beside the Cl, and hardly on the Cl itself."]}, {"charges": "0/−1", "above_valence_edge_in_hse06_ev": 3.61, "below_conduction_edge_in_hse06_ev": 0.62, "above_valence_edge_in_r2scan_ev": 3.18, "notes_on_hse06": ["Here a carrier lies mainly on the film's atoms beyond the defect's first neighbours at charge −1, in a trap that the film has anyway or that the defect made."]}, {"charges": "+1/−1", "above_valence_edge_in_hse06_ev": 3.87, "below_conduction_edge_in_hse06_ev": 0.37, "above_valence_edge_in_r2scan_ev": 3.11, "notes_on_hse06": ["Here a carrier lies mainly on the film's atoms beyond the defect's first neighbours at charge −1, in a trap that the film has anyway or that the defect made."]}], "vertical_levels": [{"from_charge": "0", "to_charge": "+1", "above_valence_edge_in_hse06_ev": 3.12, "below_conduction_edge_in_hse06_ev": 1.11}], "states_in_hse06": [{"charge": "+1", "unpaired_electrons": 0, "lowest_of_the_charges_tried_at_fermi_levels": "below 3.87 eV", "formation_energy_in_hse06_ev": -1.52, "formation_energy_in_r2scan_ev": -0.89, "correction_included_in_hse06_ev": 0.14, "bonds_of_the_added_Cl": "Nb at 2.52, Nb at 2.66, Nb at 3.03 Å", "other_minima": [{"uncorrected_energy_over_this_in_hse06_ev": 0.19, "unpaired_electrons": 0}], "unpaired_electrons_tried_in_either_method": [0], "starts": {"HSE06": 2, "r²SCAN": 6}, "largest_force_ev_per_angstrom": 0.023, "relaxed_positions_of_atoms_that_moved_over_0.15_angstrom": {"Nb15": [4.43, 2.32, 7.37], "Nb30": [5.66, 3.7, 4.4], "O42": [4.41, 2.58, 5.41], "O44": [4.67, 5.56, 9.11], "O45": [2.65, 2.73, 10.35], "O50": [2.85, 2.97, 7.86], "O53": [2.97, 11.2, 4.69], "O88": [3.73, 3.4, 0.97], "O93": [1.94, 1.26, 1.79], "Cl105": [5.83, 4.37, 6.96]}}, {"charge": "0", "unpaired_electrons": 1, "carriers": "on or beside the defect", "formation_energy_in_hse06_ev": 2.6, "formation_energy_in_r2scan_ev": 2.15, "bonds_of_the_added_Cl": "Nb at 2.61, Nb at 2.68 Å", "atoms_with_most_spin": [{"atom": "Nb5", "spin": 0.67, "from_the_added_atom_angstrom": 2.7, "bonds": "O at 1.86, O at 2.00, O at 2.06, O at 2.11, O at 2.18, O at 2.32, Cl at 2.68 Å"}], "other_minima": [{"uncorrected_energy_over_this_in_hse06_ev": -0.35, "unpaired_electrons": 1, "carriers": "some trapped elsewhere in the film"}, {"uncorrected_energy_over_this_in_hse06_ev": -0.32, "unpaired_electrons": 1, "carriers": "some trapped elsewhere in the film"}, {"uncorrected_energy_over_this_in_hse06_ev": -0.2, "unpaired_electrons": 1, "carriers": "some trapped elsewhere in the film"}, {"uncorrected_energy_over_this_in_hse06_ev": 0.11, "unpaired_electrons": 1}], "unpaired_electrons_tried_in_either_method": [1], "starts": {"HSE06": 6, "r²SCAN": 14}, "largest_force_ev_per_angstrom": 0.025, "relaxed_positions_of_atoms_that_moved_over_0.15_angstrom": {"Nb1": [6.63, 9.36, 2.57], "Nb2": [5.58, 9.6, 7.6], "Nb4": [9.26, 10.75, 0.29], "Nb5": [4.92, 7.09, 5.7], "Nb7": [1.14, 9.81, 9.97], "Nb8": [2.94, 7.55, 12.07], "Nb11": [9.1, 4.33, 4.63], "Nb15": [4.07, 1.59, 7.79], "Nb16": [5.06, 9.73, 11.22], "Nb21": [8.92, 1.85, 2.24], "Nb22": [4.57, 11.2, 5.2], "Nb26": [3.25, 7.07, 8.77], "Nb30": [5.49, 3.55, 4.64], "O31": [0.29, 2.62, 7.28], "O33": [4.25, 7.52, 4.02], "O37": [7.35, 9.39, 8.21], "O38": [9.8, 12.32, 1.2], "O39": [11.16, 0.3, -1.24], "O40": [3.93, 7.92, 1.36], "O42": [4.61, 2.29, 5.87], "O43": [11.83, 7.95, 10.76], "O44": [4.59, 5.67, 9.33], "O46": [2.46, 0.69, 8.63], "O47": [2.35, 6.38, 10.67], "O50": [2.85, 2.98, 7.75], "O51": [5.1, 2.07, 3.52], "O52": [1.71, 4.43, 5.58], "O53": [2.92, 11.09, 4.69], "O54": [4.14, 11.2, 11.77], "O55": [5.05, 10.39, 9.32], "O57": [3.17, 6.71, 6.73], "O61": [4.04, 10.86, 7.17], "O64": [4.29, 7.84, 10.43], "O65": [8.44, 1.88, 10.12], "O67": [10.9, 4.68, 4.75], "O68": [11.06, 9.84, 12.03], "O69": [8.23, 10.45, 1.81], "O72": [6.89, 7.4, 5.67], "O73": [7.74, 1.98, 7.48], "O74": [4.63, 5.29, 4.51], "O77": [-0.69, 1.02, 2.42], "O80": [6.54, 0.34, 5.78], "O82": [9.09, 10.2, 10.23], "O85": [4.93, 9.2, 5.81], "O89": [3.06, 5.77, 2.07], "O91": [5.07, 7.79, 7.91], "O93": [2.03, 1.19, 1.77], "O95": [2.35, 9.38, 11.29], "O99": [2.39, 8.67, 8.81], "O101": [6.58, 10.26, 12.09], "O102": [7.94, 9.02, 3.9], "Cl105": [5.79, 4.85, 6.88]}}, {"charge": "−1", "unpaired_electrons": 2, "carriers": "some trapped elsewhere in the film", "lowest_of_the_charges_tried_at_fermi_levels": "above 3.87 eV", "formation_energy_in_hse06_ev": 6.21, "formation_energy_in_r2scan_ev": 5.33, "correction_included_in_hse06_ev": 0.03, "bonds_of_the_added_Cl": "Nb at 2.56, Nb at 2.86 Å", "atoms_with_most_spin": [{"atom": "Nb4", "spin": 0.76, "from_the_added_atom_angstrom": 7.1, "bonds": "O at 1.91, O at 1.96, O at 2.05, O at 2.10, O at 2.13, O at 2.22 Å"}, {"atom": "Nb7", "spin": 0.69, "from_the_added_atom_angstrom": 7.4, "bonds": "O at 2.03, O at 2.04, O at 2.05, O at 2.11, O at 2.11, O at 2.21, O at 2.26 Å"}], "other_minima": [{"uncorrected_energy_over_this_in_hse06_ev": 0.38, "unpaired_electrons": 0}, {"uncorrected_energy_over_this_in_hse06_ev": 0.46, "unpaired_electrons": 0}], "unpaired_electrons_tried_in_either_method": [0, 2], "starts": {"HSE06": 3, "r²SCAN": 22}, "largest_force_ev_per_angstrom": 0.018, "relaxed_positions_of_atoms_that_moved_over_0.15_angstrom": {"Nb2": [5.55, 9.59, 7.64], "Nb5": [4.88, 7.18, 5.65], "Nb7": [1.25, 9.81, 9.94], "Nb8": [2.92, 7.47, 12.04], "Nb11": [9.13, 4.08, 4.3], "Nb12": [0.07, 3.38, 5.52], "Nb15": [4.05, 1.69, 7.75], "Nb21": [8.79, 1.56, 2.13], "Nb22": [4.55, 11.25, 5.2], "Nb26": [3.27, 6.97, 8.76], "O31": [0.27, 2.6, 7.24], "O33": [4.17, 7.58, 3.98], "O35": [8.28, 5.69, 3.8], "O37": [7.3, 9.36, 8.21], "O38": [9.87, 12.23, 1.24], "O39": [11.26, 0.28, -1.29], "O42": [4.58, 2.31, 5.83], "O44": [4.63, 5.62, 9.26], "O46": [2.56, 0.77, 8.59], "O47": [2.37, 6.26, 10.66], "O51": [5.06, 2.11, 3.51], "O52": [1.64, 4.43, 5.54], "O53": [2.9, 11.11, 4.7], "O54": [4.08, 11.25, 11.79], "O55": [5.03, 10.27, 9.36], "O58": [9.55, 3.27, 2.76], "O61": [4.07, 10.9, 7.19], "O63": [0.76, 2.18, 4.35], "O64": [4.32, 7.71, 10.4], "O65": [8.4, 1.97, 10.08], "O66": [7.29, 3.3, 4.84], "O67": [10.79, 4.71, 4.76], "O68": [11.18, 9.82, 12.05], "O72": [6.69, 7.23, 5.4], "O73": [7.7, 1.96, 7.43], "O74": [4.68, 5.39, 4.52], "O75": [9.57, 8.03, 8.33], "O80": [6.5, 0.24, 5.75], "O85": [4.82, 9.14, 5.83], "O88": [3.72, 3.42, 1.0], "O91": [5.08, 7.75, 7.86], "O93": [1.96, 1.25, 1.79], "O95": [2.64, 9.28, 11.33], "O97": [8.81, 6.33, 6.34], "Cl105": [5.78, 4.76, 6.88]}}], "notes_on_the_results": {"warnings": ["A later check found that this learned potential's quench tends to leave Nb₂O₅ too open. We haven't tested how that affects the defects."]}}